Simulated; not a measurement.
{"formula": "ScBi", "space_group": "Fm-3m", "property": "relaxed structure and formation energy", "method": {"name": "r²SCAN+rVV10", "program": "our DFT code", "known_error": "On compounds with a large volume per atom in our tests, it missed measured formation enthalpies by 0.06 eV per atom and volumes by 1.7% on average. Its competing phases and elements may have used one too. Put on one zero, their energies agreed within 0.13 meV per atom in nine of ten, but about one magnetic run in fifty ended in another state."}, "notes": ["A learned potential took the relaxation's first steps, and DFT finished it. No distortion of lower symmetry was looked for, except any that an order of spins or orbitals brings, so the crystal may be unstable against one.", "The values with spin–orbit coupling rest on a further run, with no atom moved. All the others leave it out. In our tests on six compounds, our DFT code and VASP differed by 0.01 eV per atom on average in the coupling's effect on the formation energy.", "The hull is built from a list of measured and predicted phases of these elements, in the same method. Most of those were relaxed by a learned potential and then loosely by DFT, which in a few left the potential's cell as it was.", "In our tests the cohesive energies of 22 transition metals missed by 0.4 eV per atom on average, and a compound carries its elements' errors in proportion.", "Without spin–orbit coupling, which lowers free atoms of Tl, Pb, Bi and Po, the cohesive energy is too high.", "The states at the Fermi level are averaged over about 0.1 eV.", "A real form can lie above another if it is made at high pressure or temperature. DFT can also misrank two forms, as r²SCAN puts rutile above anatase, and hcp Co above bcc."], "values": {"formation_energy_eV_per_atom": -0.858, "energy_above_hull_meV_per_atom": 6, "cohesive_energy_eV_per_atom": 4.24, "band_gap_eV": 0.0, "states_at_fermi_level_per_eV_per_atom": 0.16, "unenhanced_sommerfeld_coefficient_mJ_per_K2_per_mol_of_atoms": 0.37, "density_g_per_cm3": 7.88, "volume_Å3_per_atom": 26.77, "magnetic_order": "none", "formation_energy_with_spin_orbit_eV_per_atom": -0.841, "band_gap_with_spin_orbit_eV": 0.0, "states_at_fermi_level_with_spin_orbit_per_eV_per_atom": 0.19, "dimensions_of_bonding": 3, "is_polar": false, "nearest_neighbours_Å": {"Sc–Bi": 2.99}, "neighbours": {"Sc": "6 Bi at 2.99 Å [octahedron]", "Bi": "6 Sc at 2.99 Å [octahedron]"}, "lowest_mixture_of_other_formulas": [{"formula": "Sc4Bi3", "space_group": "I-43d", "share_of_atoms": 0.875, "formation_energy_eV_per_atom": -0.773, "structure_is_from": "OQMD"}, {"formula": "Bi", "share_of_atoms": 0.125}], "energy_above_that_mixture_meV_per_atom": -181}, "structure": {"cell": {"a": 5.983}, "sites": [["Sc", "4a", 0, 0, 0], ["Bi", "4b", 0.5, 0.5, 0.5]], "relaxed_in": "r²SCAN+rVV10", "before_relaxation": {"source": "a calculated one from the Materials Project", "space_group": "Fm-3m", "cell": {"a": 6.024}, "sites": [["Sc", "4a", 0, 0, 0], ["Bi", "4b", 0.5, 0.5, 0.5]]}}, "notes_on_the_results": {"notes": ["The formation energy is relative to hcp Sc (ferromagnetic in r²SCAN+rVV10, unlike the real metal; the moments lower it by about 40 meV per atom) and rhombohedral Bi.", "The crystal lies 6 meV per atom above another structure of this formula, one from our own calculations in space group P6_3/mmc. That structure has a formation energy of −0.864 eV per atom and 27.3 Å³ per atom, and is listed with 4 atoms in its primitive cell. On its own mesh of k-points, that structure's gap is zero in r²SCAN+rVV10.", "The relaxed crystal is itself among the listed phases, one from the Materials Project, and the Materials Project or the COD lists a sample in its space group.", "No lower state came from starting with parallel spins.", "Its electrons could fill whole bands, but these overlap the next by at least 1.13 eV."]}, "run_times": {"relaxation_and_ground_state": ["Our DFT code, r²SCAN+rVV10 single point, 4 runs (2 atoms): from 3 s to 8 s (both of those: 1,024 k-points, spin-polarised, light settings) on 4 vCPUs, summing to 25 s.", "Our DFT code, r²SCAN+rVV10 relaxation, 2 runs (2 atoms): 6 s (12×12×12 k-mesh, 4 steps) and 12 s (16×16×16 k-mesh, 2 steps) on 4 vCPUs (Intel Xeon).", "Our DFT code, r²SCAN+rVV10 single point with band energies (2 atoms, 9×9×9 k-mesh, bands at 145 k-points): 9 s on 4 vCPUs (Intel Xeon).", "Our DFT code, r²SCAN+rVV10 single point with density of states (2 atoms, 14×14×14 k-mesh): 3 s on 4 vCPUs (AMD EPYC 9R45).", "Our DFT code, r²SCAN+rVV10+SOC single point with density of states (2 atoms, 14×14×14 k-mesh): 8 s on 4 vCPUs (Intel Xeon 6975P-C).", "Together these used 4.2 vCPU-minutes."]}}